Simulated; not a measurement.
{"formula": "Al5O6(BO3)", "space_group": "Cmc2_1", "property": "lattice thermal conductivity", "of": {"temperature_K": 300}, "method": {"name": "the phonons' Boltzmann equation with three-phonon, four-phonon and isotope scattering, and wave-like tunnelling between branches, on forces from r²SCAN", "program": "The DFT code, phono3py 4.13 and FourPhonon 1.3, with our own scripts for the force constants", "known_error": "In our test of r²SCAN near 300 K on 44 crystals that are bonded in three dimensions, it lay typically 13% above single crystals' measured values and 50% above polycrystals', and one in ten was off by a factor of 2."}, "notes": ["The crystal is taken as perfectly ordered, and any mixing of its elements on one kind of site, as in a solid solution, would usually lower the conductivity, and greatly if their masses differ widely.", "The conductivity is a mean over directions, for the perfect lattice as it is at 0 K, whether or not that survives to this temperature.", "The force constants were fitted to the forces in 70 randomly displaced supercells, with Born charges found by perturbation theory with r²SCAN.", "The strongest bonds set the cubic forces' share, which says little of a loosely held atom.", "The carriers' medians are weighted by the heat that each mode carries, and that of the free path needn't be the product of the other two. These medians follow whichever modes still carry the heat, so more scattering can raise them.", "Branches are counted from the lowest at each wavevector.", "The phonons' mesh has 210 wavevectors, and a listed mode's share of the heat is that of all its equivalent wavevectors together. The modes nearest Γ also stand for the longer waves that the mesh misses, so their shares, and those of the lowest frequencies, depend on the mesh.", "Tunnelling between branches is in the conductivity, and is left out of the shares of the heat and of the medians.", "The grains' walls are taken to scatter every phonon. The values by axis within one grain have the bulk crystal's tunnelling.", "An element's sites are numbered in the order in which the structure lists them.", "Wavevectors q are in the reciprocal axes of the conventional cell. After ≡ comes the shortest equivalent one.", "The remaining notes are on the crystal's structure and ground state.", "The gap in r²SCAN is typically 20 to 30% too narrow, by our tests."], "values": {"conductivity_W_per_m_K": 9.5, "conductivity_by_axis_W_per_m_K": {"a": 12, "b": 7.0, "c": 9.5}, "isotopically_pure_conductivity_W_per_m_K": 9.6, "conductivity_in_100_nm_grains_W_per_m_K": 5.6, "conductivity_by_axis_within_one_100_nm_grain_W_per_m_K": {"a": 7.5, "b": 3.7, "c": 5.5}, "frequency_below_which_heat_is_carried_in_100_nm_grains_cm-1": {"50%": 120, "90%": 380}, "percent_of_heat_by_the_lowest_three_branches_in_100_nm_grains": 57, "lattice_thermal_diffusivity_mm2_per_s": 4.1, "isochoric_heat_capacity_MJ_per_m3_K": 2.31, "heat_carriers": {"median_free_path_nm": 72, "median_speed_km_per_s": 5.0, "median_lifetime_ps": 13, "percent_of_heat_capacity_that_carries_half_the_heat": 0.43}, "frequency_below_which_heat_is_carried_cm-1": {"50%": 88, "90%": 273}, "percent_of_heat_by_frequency_cm-1": {"0 to 50": 18, "50 to 100": 38, "100 to 150": 21, "150 to 200": 6, "200 to 250": 5, "250 to 300": 3, "300 to 350": 2, "350 to 400": 2, "over 400": 5}, "percent_of_heat_by_branch": {"1": 24, "2": 32, "3": 18, "4": 3, "5": 1, "6": 1, "7 to 90": 20}, "modes_that_carry_the_most_heat": [{"branch": 1, "at": "q = (0, 1/3, 0)", "equivalent_wavevectors": 2, "frequency_cm-1": 39, "speed_km_per_s": 5.2, "lifetime_ps": 110, "percent_of_heat": 6.4}, {"branch": 2, "at": "q = (0, 0, 1/5)", "equivalent_wavevectors": 2, "frequency_cm-1": 51, "speed_km_per_s": 5.8, "lifetime_ps": 61, "percent_of_heat": 5.6}, {"branch": 2, "at": "q = (0, 1/3, 1/5)", "equivalent_wavevectors": 4, "frequency_cm-1": 63, "speed_km_per_s": 5.3, "lifetime_ps": 44, "percent_of_heat": 5.4}, {"branch": 1, "at": "q = (1/7, 0, 0)", "equivalent_wavevectors": 2, "frequency_cm-1": 44, "speed_km_per_s": 5.2, "lifetime_ps": 74, "percent_of_heat": 5.2}, {"branch": 2, "at": "q = (1/7, 0, 0)", "equivalent_wavevectors": 2, "frequency_cm-1": 50, "speed_km_per_s": 5.8, "lifetime_ps": 54, "percent_of_heat": 4.8}, {"branch": 3, "at": "q = (1/7, 1/3, 0)", "equivalent_wavevectors": 4, "frequency_cm-1": 108, "speed_km_per_s": 9.0, "lifetime_ps": 13, "percent_of_heat": 4.4}, {"branch": 3, "at": "q = (1/7, 0, 1/5)", "equivalent_wavevectors": 4, "frequency_cm-1": 123, "speed_km_per_s": 9.6, "lifetime_ps": 7.6, "percent_of_heat": 3.0}, {"branch": 3, "at": "q = (0, 0, 1/5)", "equivalent_wavevectors": 2, "frequency_cm-1": 81, "speed_km_per_s": 8.7, "lifetime_ps": 14, "percent_of_heat": 2.8}], "heat_capacity_weighted_anharmonic_linewidth_percent_of_frequency": 1.1, "cubic_forces_at_classical_thermal_displacements_percent_of_harmonic": 12, "four_phonon_percent_of_heat_carrying_phonons_scattering": 9, "tunnelling_percent_of_conductivity": 7}, "measured": ["Measured: thermal conductivity 4.96 W/(m K) (ceramic, 298 K, 99% dense)."], "structure": {"cell": {"a": 5.678, "b": 14.997, "c": 7.698}, "sites": [["Al", "4a", 0, 0.0563, 0.0001], ["Al", "4a", 0, 0.2031, 0.3508], ["Al", "4a", 0, 0.2444, 0], ["Al", "8b", 0.248, 0.116, 0.6844], ["B", "4a", 0, 0.4847, 0.4623], ["O", "4a", 0, 0.0456, 0.6115], ["O", "4a", 0, 0.1478, 0.1473], ["O", "4a", 0, 0.1695, 0.8161], ["O", "4a", 0, 0.3088, 0.2489], ["O", "4a", 0, 0.4536, 0.0911], ["O", "8b", 0.2104, 0.4523, 0.398], ["O", "8b", 0.2428, 0.1903, 0.4843]], "relaxed_in": "r²SCAN", "starting_structure": "a calculated one from the Materials Project"}, "ground_state": {"method": "r²SCAN", "program": "dft", "energy_above_hull_meV_per_atom": 0, "magnetic_order": "none"}, "notes_on_the_results": {"notes": ["The conductivity would be 10% higher without four-phonon scattering, and unchanged in the relaxation-time approximation.", "Our own correction for the longest sound waves, which phono3py's mesh samples poorly, gives 19% of the conductivity.", "Tunnelling isn't calculated again for the mean values without four-phonon scattering, with one isotope of each element and in grains, but is held at 0.71 W/(m K).", "By the fitted force constants, the lowest optical mode at Γ is 123 cm⁻¹, with 72% of its kinetic energy on O (17% on O7 and 16% on O6) and 23% on Al (15% on Al3); and the lowest mode of the waves that double the cell, at q = (1, 0, 1/2) ≡ (0, 1, 1/2), is 88 cm⁻¹, with 59% of its kinetic energy on O (24% on O6) and 37% on Al (17% on Al4).", "A separate calculation of its harmonic spectrum, by frozen waves, found no imaginary mode at its own wavevectors."]}, "run_times": {"this_property": ["Drawing of randomly displaced supercells: 6 s on 4 vCPUs (AMD EPYC).", "r²SCAN single point, 74 runs: from 8 s (90 atoms, 6 k-points) to 32 s (150 atoms, 2×2×2 k-mesh) on 16 vCPUs (AMD EPYC), summing to 21 min.", "r²SCAN DFPT permittivity and Born charges with their ground state (30 atoms, 36 k-points, further k-points of its own for the field's response): 16 s on 16 vCPUs (AMD EPYC).", "phono3py and FourPhonon, phonon Boltzmann transport with three-phonon scattering and randomly sampled four-phonon processes, after a fit of force constants to given forces (30 atoms, 210 three-phonon q-points): 7.1 min on 16 vCPUs (AMD EPYC).", "Together these used 7.4 vCPU-hours."]}}